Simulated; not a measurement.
{"formula": "MgZn(SO4)2", "space_group": "P2_1/c", "property": "band gap under pressure", "method": {"name": "r²SCAN, from cells of slightly less and more volume with the shape and atoms relaxed, at 0 K", "program": "dft", "known_error": "In our tests of r²SCAN on nine mostly stiff crystals without moments, the gap's dE/d ln V was on average 1.0 eV from the measured one and its dE/dP 7 meV per GPa, though a soft crystal's error per GPa can be many times that."}, "notes": ["The remaining notes are on the crystal's structure and ground state.", "The gap in r²SCAN is typically 20 to 30% too narrow, by our tests."], "values": {"gap_slope_with_pressure_meV_per_GPa": 85.3, "gap_slope_with_log_volume_eV": -6.09, "least_direct_gap_slope_with_log_volume_eV": -7.59, "hydrostatic_bulk_modulus_GPa": 71.4}, "structure": {"cell": {"a": 4.77, "b": 8.606, "c": 8.081, "beta": 124.26}, "sites": [["Mg", "2a", 0, 0, 0], ["Zn", "2d", 0.5, 0, 0.5], ["S", "4e", 0.2817, 0.1784, 0.7535], ["O", "4e", -0.0063, 0.1248, 0.7611], ["O", "4e", 0.2334, 0.1218, 0.5674], ["O", "4e", 0.2898, 0.1473, 0.2461], ["O", "4e", 0.399, 0.6276, 0.5671]], "relaxed_in": "r²SCAN", "starting_structure": "a guess, made by putting other elements into another crystal's structure, and relaxing or resizing it with learned potentials"}, "ground_state": {"method": "r²SCAN", "program": "dft", "energy_above_hull_meV_per_atom": 2, "band_gap_eV": 5.55, "magnetic_order": "none"}, "notes_on_the_results": {"notes": ["With 2% less and more volume (steps of 0.02 in ln V), and the shape and atoms relaxed, the pressure changes by +1.51 and −1.35 GPa, which is a bulk modulus of 71.4 GPa. Each 1% of volume changes a by 0.39%, b by 0.11% and c by 0.32%, and the angles too.", "The r²SCAN gap changes by +120 meV when squeezed and by −124 meV when stretched, so dE/d ln V is −6.09 eV and dE/dP is 85.3 meV per GPa.", "The least direct gap changes by +147 meV when squeezed and by −156 meV when stretched, so its dE/d ln V is −7.59 eV and its dE/dP is 106.4 meV per GPa."]}, "run_times": {"this_property": ["r²SCAN relaxation in a fixed cell, 7 runs (24 atoms, 144 k-points): from 18 s (2 steps) to 45 s (6 steps) on 16 vCPUs, summing to 3.7 min.", "r²SCAN single point with band energies, 3 runs (24 atoms, 36 k-points, bands at 58 k-points): 11 to 14 s each on 16 vCPUs (AMD EPYC), summing to 37 s.", "Together these used 69 vCPU-minutes."]}}